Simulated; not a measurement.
{"formula": "MnBAsO", "space_group": "Pmc2_1", "property": "magnetic moments under pressure", "method": {"name": "r²SCAN, from cells of slightly less and more volume with the shape and atoms relaxed, at 0 K", "program": "dft", "known_error": "In our tests of r²SCAN on three strongly magnetic metals, the net moment's fall with pressure was within 12% of the measured one in two of them, but three times too small in YFe₂, and in 29 crystals whose d ln m/d ln V was 1 or more, another meta-GGA found no magnetic order in half, and typically differed by a factor of two in the rest."}, "notes": ["The remaining notes are on the crystal's structure and ground state.", "r²SCAN can give a metal moments that are too large, or that the real one lacks, and can choose the wrong order."], "caution": "Some of these results are doubtful; see the notes after them.", "structure": {"cell": {"a": 3.462, "b": 7.593, "c": 4.497}, "sites": [["Mn", "2a", 0, 0.1019, 0], ["B", "2b", 0.5, 0.4133, 0.4119], ["As", "2a", 0, 0.2368, 0.5023], ["O", "2b", 0.5, 0.4422, 0.1019]], "relaxed_in": "r²SCAN", "starting_structure": "a calculated one from the Open Quantum Materials Database"}, "values": {"log_moment_slope_with_log_volume": 0.23, "hydrostatic_bulk_modulus_GPa": 53.7}, "ground_state": {"method": "r²SCAN", "program": "dft", "energy_above_hull_meV_per_atom": 428, "magnetic_order": "antiferromagnetic"}, "notes_on_the_results": {"notes": ["With 2% less and more volume (steps of 0.02 in ln V), and the shape and atoms relaxed, in the same magnetic order, the pressure changes by +1.12 and −1.03 GPa, which is a bulk modulus of 53.7 GPa. Each 1% of volume changes a by 0.65%, b by 0.20% and c by 0.15%.", "The integral of the spin density's size, which is 1.14 μB per atom, changes by −0.46% when squeezed and by +0.45% when stretched, so d ln m/d ln V is 0.23.", "Its elastic constants didn't settle whether the structure is mechanically stable, and these results are for it with its symmetry kept.", "The remaining notes are on the crystal's structure and ground state.", "The crystal's relaxation moved far from the starting structure.", "The ground state's bands, in r²SCAN, touch or overlap only slightly, and that functional can close a real gap."]}, "run_times": {"this_property": ["r²SCAN relaxation in a fixed cell, 8 runs (16 atoms, 384 k-points, spin-polarised): from 31 s (3 steps) to 57 s (5 steps) on 16 vCPUs (AMD EPYC), summing to 5.6 min."]}}